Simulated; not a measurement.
{"formula": "Cu3Sn", "space_group": "P6_3/mmc", "property": "barrier to an atom's migration", "of": {"atom": "Cu", "mechanism": "interstitial", "path": "the easiest"}, "method": {"name": "r²SCAN in a supercell, on paths from nudged elastic bands in the learned potential PET-MAD", "program": "The DFT code, with UPET 0.3.1 and ASE 3.30 for the paths", "known_error": "For self-interstitials in our tests, plain r²SCAN was within 0.06 eV of the measured barrier in four pure metals, and 0.8 eV above it in platinum."}, "notes": ["The barrier is the least energy, above the lowest form of one isolated interstitial, at which the hops that were found join into an endless path. The energy to make the interstitial, its binding to other defects, and zero-point motion are left out.", "The supercell has 48 atoms and repeats every 9.5 Å, with the crystal's lattice held. The interstitial is neutral, since the crystal is a metal.", "The potential's own figures, the hops' lengths and the size corrections come from structures that the learned potential PET-MAD relaxed and DFT didn't. The potential was trained on r²SCAN.", "Each energy has its own size correction, for the strain between the defect and its periodic copies, which the potential finds in a cell of 288 atoms.", "The search follows a limited number of forms and hops, and can miss a lower path.", "Fixed settings of the search for hops, unless a run says otherwise: BFGS relaxes the defect's forms to 0.015 eV/Å or for 150 steps, whichever comes first. Each hop is first relaxed halfway along, in up to 5 of the roomiest ways past the atoms in between. Only hops that may bear on a barrier, and a few more, get a band, by one of those ways. Another way gets one only if its middle lies below that band's top, so a lower way can be missed. A band starts with 5 to 9 images between its ends, and has springs of 1 eV/Å² and the improved tangent. FIRE moves it to 0.3 eV/Å or for 25 steps, and then, with its top image climbing and looser limits for the others, to 0.04 eV/Å or for 80 steps. A band that passes a resting place is split there. A top image that hasn't settled is then moved on its own, by BFGS. A hop is given up if its ends relax to other places, if over 0.12 eV/Å is left on its top image, or if an atom jumps over 2.2 Å between images. In a larger cell BFGS relaxes each form and saddle to 0.01 eV/Å or for 110 steps, with a saddle kept from moving along its band. Any band still running 120 minutes into the search is stopped, and so is any relaxation at 180 minutes.", "Fixed settings of DFT's correction of a hop: it takes up to 10 quasi-Newton steps, which start from the potential's force constants and move no atom over 0.2 Å. They end once the next is predicted to change the energy by under 0.02 eV, or 0.06 after the last that is allowed, and that change is added. A saddle whose first forces reach 0.15 eV/Å (rms) is also tested by a step off it, if any step is left.", "The values leave out spin–orbit coupling.", "The remaining notes are on the crystal's structure and ground state.", "r²SCAN puts grey tin, the reference for Sn, about 0.1 eV per atom too far below white tin, the metal (against the real difference in Mehl et al., arXiv:2010.07168). So a metal's formation energy can be about 0.1 eV too high for each Sn atom, as our fit to measured intermetallics also finds, with a wide scatter. That changes its energy above the hull only where elemental Sn is a competing phase."], "values": {"barrier_eV": 0.05, "path_crosses_the_crystal": "in the ab plane", "hops_calculated_in_DFT": [{"between": "two like forms of the interstitial", "atoms_move_by_Å": [1.39, 1.31, 1.18, 0.93, 0.84], "saddle_above_the_lowest_form_eV": 0.05}, {"between": "two like forms of the interstitial", "atoms_move_by_Å": [2.56, 1.82, 1.39, 0.93, 0.93, 0.84], "saddle_above_the_lowest_form_eV": 0.05}, {"between": "two like forms of the interstitial", "atoms_move_by_Å": [2.01, 1.82, 1.31, 0.93, 0.84, 0.84], "saddle_above_the_lowest_form_eV": 0.05}], "neighbours_of_the_atom_that_moves_farthest": {"at_the_limiting_saddle": "7 Cu at 2.26 to 2.54 Å and 1 Sn at 2.62 Å", "nearest_other_atom_there": "Cu at 2.94 Å", "nearest_Cu_when_it_is_on_its_lattice_site": "8 at 2.57 to 2.94 Å"}, "size_correction_in_the_barrier_eV": -0.04, "by_the_learned_potential_alone": {"barrier_eV": 0.04, "energies_along_the_limiting_hop_without_size_correction_eV": [0.0, 0.03, 0.06, 0.07, 0.05, 0.02, 0.0], "limiting_hop_bows_by_Å": 0.0}}, "structure": {"cell": {"a": 5.512, "c": 4.27}, "sites": [["Cu", "6h", 0.8446, 0.6892, 0.25], ["Sn", "2c", "1/3", "2/3", 0.25]], "relaxed_in": "r²SCAN", "starting_structure": "a calculated one from the Materials Project"}, "ground_state": {"method": "r²SCAN", "program": "dft", "energy_above_hull_meV_per_atom": 26, "magnetic_order": "none"}, "notes_on_the_results": {"notes": ["As the potential relaxes it, without DFT, the interstitial is spread out, with 3 Cu atoms off their sites in place of 2, whose sites span 2.57 Å.", "For the lowest interstitial and 1 of the other saddles, DFT's energy is that of a structure which the potential relaxed and DFT didn't, since DFT's forces on it were already small. The path that was followed crosses the crystal along a, or along a like direction in a separate row. With other hops, which only the potential followed here and puts no higher than the limiting one, a path crosses the crystal in the ab plane.", "On the potential's interstitial and saddle, r²SCAN found forces of 0.05 eV/Å (rms). Relaxing the saddle in r²SCAN moved atoms by up to 0.08 Å. That took 1 step for the saddle.", "Of 13 candidate hops, the potential has a finished band for 9. With no correction for the cell's size, it has the limiting hop's top at 0.07 eV. The lowest hops that this calculation left to the potential are one in which 5 atoms move together, by 1.98, 1.39, 1.31, 0.93 and 0.84 Å, with its top at 0.07 eV; one in which 5 atoms move together, by 2.25, 0.93, 0.93, 0.84 and 0.84 Å, at 0.32 eV; one in which 5 atoms move together, by 2.18, 0.93, 0.93, 0.84 and 0.84 Å, at 0.33 eV. Those with no finished band include one in which 3 atoms move, by 0.93, 0.84 and 0.80 Å, whose roughly relaxed middle lies at 0.04 eV.", "Joining hops into one network in all three directions takes 0.34 eV, by a calculation that rests partly on structures which only the potential relaxed.", "In the supercell the potential has 0.07 eV for the saddle that limits its own easiest path, and on the same structures, with no atom moved, a second potential, PET-OMat, has 0.08 eV."]}, "run_times": {"this_property": ["The learned potential PET-MAD, relaxations and nudged elastic bands for an interstitial's hops, then single points of the smaller cell in PET-OMat (49 atoms, at least 9 paths, minima and saddles relaxed again with 289 atoms): 23 min on 16 vCPUs (AMD EPYC).", "The learned potential PET-MAD, finite-difference Hessian to precondition DFT's steps, 4 runs (49 atoms): 29 to 35 s each on 4 vCPUs (Intel Xeon), summing to 2.2 min.", "r²SCAN single point, 6 runs (49 atoms, 108 k-points): 2.7 to 3.2 min each on 16 vCPUs (AMD EPYC), summing to 18 min.", "Together these used 11 vCPU-hours."]}}